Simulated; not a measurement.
{"formula": "Cu2CoSnSe4", "space_group": "I-42m", "property": "altermagnetism and spin splitting", "method": {"name": "r²SCAN", "program": "dft", "known_error": "Its classing of a given order agreed with a second analysis for all 137 antiferromagnets in our tests, so it is as sure as the calculated order and structure."}, "notes": ["These values belong to the calculated collinear order, which may well not be the real one, and another order would have others.", "In the calculated order, spins are opposed in half of the Co–Co pairs at 5.67 Å and in half at 6.92 Å. The real crystal's pattern can be another.", "The values leave out spin–orbit coupling.", "The remaining notes are on the crystal's structure and ground state.", "r²SCAN can choose the wrong magnetic order, or give one to a crystal that really has none."], "caution": "The crystal's structure or ground state is in some doubt; see the notes after the results.", "values": {"is_altermagnet": false, "largest_spin_moment_within_a_sphere_μB": 2.27}, "structure": {"cell": {"a": 5.666, "c": 11.282}, "sites": [["Cu", "4d", 0, 0.5, 0.25], ["Co", "2a", 0, 0, 0], ["Sn", "2b", 0, 0, 0.5], ["Se", "8i", 0.2359, 0.2359, 0.1328]], "relaxed_in": "r²SCAN", "starting_structure": "a measured one from the Crystallography Open Database"}, "ground_state": {"method": "r²SCAN", "program": "dft", "energy_above_hull_meV_per_atom": 0, "magnetic_order": "antiferromagnetic"}, "notes_on_the_results": {"notes": ["It isn't an altermagnet, since a translation takes one spin's atoms to the other's, which makes the two spins' bands the same at every k-point. None of the orders that were searched is one.", "The remaining notes are on the crystal's structure and ground state.", "Without a U, the gap in r²SCAN of a compound with moments on an open d shell can be several times too narrow."]}}